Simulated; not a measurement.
{"formula": "TlBi(CO3)2", "space_group": "C2/c", "property": "orbital make-up of the electronic states", "method": {"name": "r²SCAN, with Löwdin's projections of the states", "program": "our DFT code", "known_error": "In our tests on 61 crystals, our DFT code and VASP agreed within 0.05 eV on a centre and 1 point on a share nine times in ten, but another choice of orbitals often changes a share by 10 to 60% of itself, and typically moves a centre by 0.1 eV, or by 0.3 for an early metal's d and 0.7 for a metal's p."}, "notes": ["Our DFT code projects the states on free atoms' orbitals, made orthogonal by Löwdin's method, and our own script averages over energy, so counts and shares are approximate.", "A shell's centre is the mean energy of the middle 80% of its filled states, over all its element's atoms, and its marks are the means around their 10% and 90% points. Its count includes its share of the bonds, so a formally empty shell has one too.", "What a shell has below the lowest energy that is counted, as in the 2s bands of N, O and F, is left out, so its count can be short.", "Energies are from the valence-band top, and states are counted down to −12 eV, or −17 for Tl 6s and Bi 6s. A shell may have gaps between its marks, so its centre is a mean and needn't be a level. Weight in a distant band can pull a mark far out, and the centre too.", "The shares of the highest filled and the lowest empty state are means over any states that are degenerate with them. Those within 0.3 eV can differ, since a flatter band nearby can outweigh that state.", "The rest of the states lies in shells that aren't named, such as most elements' outer s, or in no orbital, as between the atoms.", "These states are calculated without spin–orbit coupling, which would split Bi 6p and Tl 6p.", "The remaining notes are on the crystal's structure and ground state.", "With spin–orbit coupling a gap in r²SCAN is usually too narrow, so it needn't be nearer the real one than the gap without."], "values": {"filled_shells": {"Tl 6s": {"electrons_per_atom": 2.0, "centre_eV": -2.45, "lower_mark_eV": -4.6, "upper_mark_eV": -0.4}, "Tl 6p": {"electrons_per_atom": 0.4, "centre_eV": -3.31, "lower_mark_eV": -7.6, "upper_mark_eV": -1.4}, "Bi 6s": {"electrons_per_atom": 1.9, "centre_eV": -8.35, "lower_mark_eV": -10.6, "upper_mark_eV": -1.4}, "Bi 6p": {"electrons_per_atom": 1.2, "centre_eV": -4.69, "lower_mark_eV": -8.1, "upper_mark_eV": -1.6}, "C 2p": {"electrons_per_atom": 1.4, "centre_eV": -6.03, "lower_mark_eV": -7.0, "upper_mark_eV": -5.0}, "O 2p": {"electrons_per_atom": 4.7, "centre_eV": -3.28, "lower_mark_eV": -7.3, "upper_mark_eV": -0.6}}, "shares_within_0.3_eV_of_the_valence_band_top_percent": {"O 2p": 78, "Tl 6s": 16, "Bi 6s": 3, "the rest": 2}, "shares_within_0.3_eV_of_the_conduction_band_bottom_percent": {"Bi 6p": 44, "Tl 6p": 27, "O 2p": 8, "C 2p": 7, "the rest": 14}, "shares_of_the_highest_filled_state_percent": {"O 2p": 73, "Tl 6s": 19, "Bi 6s": 5, "the rest": 2}, "shares_of_the_lowest_empty_state_percent": {"Bi 6p": 39, "Tl 6p": 38, "O 2p": 5, "C 2p": 2, "the rest": 17}}, "structure": {"cell": {"a": 9.013, "b": 9.709, "c": 7.256, "beta": 113.35}, "sites": [["Tl", "4e", 0, 0.1174, 0.25], ["Bi", "4e", 0, 0.595, 0.25], ["C", "8f", 0.2262, 0.3869, 0.265], ["O", "8f", 0.0807, 0.3927, 0.1191], ["O", "8f", 0.1786, 0.2107, 0.717], ["O", "8f", 0.2402, 0.0116, 0.6091]], "relaxed_in": "r²SCAN", "starting_structure": "a calculated one from the Alexandria database"}, "ground_state": {"method": "r²SCAN", "program": "our DFT code", "energy_above_hull_meV_per_atom": 5, "magnetic_order": "none"}, "notes_on_the_results": {"notes": ["The remaining notes are on the crystal's structure and ground state.", "Without spin–orbit coupling, a wide gap in r²SCAN of an oxide of Bi is typically within about 10% of the measured edge of absorption."]}, "run_times": {"this_property": ["Our DFT code, r²SCAN single point with density of states (20 atoms, 4×4×4 k-mesh, 9×9×9 k-mesh for the density of states): 61 s on 16 vCPUs (Intel Xeon)."]}}